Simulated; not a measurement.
{"formula": "Ag2GeS3", "space_group": "Cmc2_1", "property": "point defect", "of": {"defect": "S on Ge's site"}, "method": {"name": "HSE06 supercell at one k-point, with the atoms held where r²SCAN left them after a search in PBEsol, and corrected for its size", "program": "VASP 6.6.1, with our DFT code for the band gap and the permittivities, and pydefect 0.10.1 for the correction", "known_error": "This sort of defect wasn't checked systematically, but donors' levels deeper than 0.1 eV were 0.3 eV from measured ones on average, and anion vacancies' 0.5 eV."}, "notes": ["Charges from +2 to −2 were calculated, in a supercell of 48 atoms whose images lie 9.5 Å apart. There, at one mean-value k-point, away from Γ, VASP relaxed 17 defect structures with PBEsol, and then, with r²SCAN, the best at each charge that the defect held. A relaxation stops, often at its first step in the second functional, once it is predicted to gain under 4 meV more in the first or 8 meV in the second, and that gain is counted. One that runs out of steps may have up to 50 meV left. The size correction (after Kumagai and Oba) uses a static permittivity of 9.7 to 11.6 by axis.", "Only the nearest neighbours are listed, so longer bonds may be left out.", "The remaining notes are on the crystal's structure and ground state.", "r²SCAN puts Cu's and Ag's filled d levels too high, so such a compound's gap is typically 0.6 to 1.1 eV too narrow, and can close."], "caution": "Some of these results are doubtful; see the notes after them.", "values": {"host_band_gap_eV": 1.64, "stable_charges": [0, -1, -2], "further_charges_may_be_stable": true, "transition_levels": [{"charges": "0/-1", "above_valence_band_eV": 0.89, "below_conduction_band_eV": 0.74}, {"charges": "-1/-2", "above_valence_band_eV": 1.55, "below_conduction_band_eV": 0.08}]}, "structure": {"cell": {"a": 11.814, "b": 7.04, "c": 6.451}, "sites": [["Ag", "8b", 0.1549, 0.1475, 0], ["Ge", "4a", 0, 0.3407, 0.4713], ["S", "4a", 0, 0.3592, 0.8348], ["S", "8b", 0.1565, 0.1956, 0.3889]], "relaxed_in": "r²SCAN", "starting_structure": "a calculated one from the Materials Project"}, "ground_state": {"method": "r²SCAN", "program": "our DFT code", "energy_above_hull_meV_per_atom": 5, "magnetic_order": "none"}, "notes_on_the_results": {"notes": ["VASP then ran HSE06 on four of the defect's structures and on the perfect cell, with the atoms held. Those are the states that were stable in r²SCAN or might become so, and the hybrid hasn't tested any other charge. The valence-band top is the perfect cell's highest level, moved by r²SCAN's step from its k-point to the true top, and the gap of 1.6 eV is HSE06's by our DFT code.", "A carrier is widely spread in the hybrid. In so small a cell its exchange with itself and the size correction then make its level too deep, so that isn't settled.", "A charge of +1 isn't counted, since its last carriers are probably the band's own, which only so small a cell holds near the defect.", "As the Fermi level rises through the gap, the defect's charge seems to go from +1 to 0, then −1, then −2. (+1/0) isn't settled, and came out 0.01 eV above the valence-band top and 1.62 eV below the conduction-band bottom. (0/−1) lies 0.89 eV above the valence-band top and 0.74 eV below the conduction-band bottom. (−1/−2) lies 1.55 eV above the valence-band top and 0.08 eV below the conduction-band bottom.", "Counting from the valence-band top, the study from r²SCAN's energies, in the same gap, has (0/−1) at 1.06 eV; (−1/−2) at 1.58 eV.", "At a charge of +1, with one unpaired electron, it has 2 S at 2.00 Å, where Ge had 4 S at 2.18 to 2.35 Å, and lies 0.3 Å off the site. At a charge of 0, it has 2 S at 2.01 Å, where Ge had 4 S at 2.18 to 2.35 Å, and lies 0.3 Å off the site. At a charge of −1, with one unpaired electron and 40% of the atoms' spin on one S, it has 2 S at 2.04 Å, where Ge had 4 S at 2.18 to 2.35 Å, and lies 0.5 Å off the site. At a charge of −2, it has 2 S at 2.09 Å, where Ge had 4 S at 2.18 to 2.35 Å, and lies 0.8 Å off the site.", "At a charge of +1 a carrier has a wide orbital, which in so small a cell gains up to 0.12 eV too much by exchange with itself, so it may be bound that much less.", "That near the conduction-band bottom, and at so high a charge, (−1/−2) may not lie in the gap at all, given the error of the correction for the cell's size.", "The remaining notes are on the crystal's structure and ground state.", "The crystal lies 5 meV per atom above another structure of this formula, one from our own calculations in space group Cc."]}, "run_times": {"this_property": ["Our DFT code, r²SCAN single point (12 atoms, 36 k-points): 9 s on 4 vCPUs (AMD EPYC).", "Our DFT code, HSE06 single point with band energies (12 atoms, 64 k-points, bands at 1 k-point): 72 s on 16 vCPUs (AMD EPYC).", "Our DFT code, r²SCAN single point with band energies (12 atoms, 105 k-points, bands at 4 k-points): 18 s on 4 vCPUs (AMD EPYC).", "Our DFT code, r²SCAN DFPT Γ-point phonons, permittivity and Born charges with their ground state (12 atoms, 96 k-points, further k-points of its own for the field's response): 1.7 min on 16 vCPUs (AMD EPYC).", "pydefect, finite-size charge corrections, 17 runs: 2 to 3 s each on 4 vCPUs, summing to 36 s.", "Its runs, timed or not, include those on the perfect crystal, and the semilocal search for the defect's structures."]}}